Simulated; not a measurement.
{"film": "amorphous MgAl₂O₄", "guest": "Ag", "method": "Plane-wave PAW DFT in our DFT code, at Γ, in fixed periodic cells with one added atom of the guest. Many starts were proposed by a learned potential, and r²SCAN found every structure here, with a cutoff of 330 eV, coarse grids and a held total spin. Energies are single points at those structures, with a free spin and the program's search for lower electronic states, in r²SCAN, r²SCAN+rVV10 and PBEsol at 570 eV, and in HSE06 and DD-PBE0 at 510 eV. (The cutoffs are smooth, and the program's warnings quote their upper ends, 10% higher.) Another method may prefer another site, spin or path than r²SCAN's. DD-PBE0 is PBE0 with 1/ε∞ of exact exchange, here 0.36. A full shell with a wide gap was tested for a magnetic state only in r²SCAN. There is no spin–orbit coupling, and no thermal or zero-point term. A cell's highest filled and lowest empty Kohn–Sham levels are given where they lie at the guest, shifted for its images, which can put them outside the gap.", "cells": "The film is modelled by 6 periodic cells, with no surface, which were chosen from 8 for a low energy and a wide gap. First the learned potential PET-MAD-S 1.6 quenched them from the melt at a median rate of about 60 K/ps, with springs to keep hot anions from pairing. r²SCAN, in an earlier build of our DFT code, then aged each by keeping whichever of over 100 local disturbances lowered it, and r²SCAN+rVV10 relaxed it to zero stress. This record uses 2 of them.", "check_against_measurements": "We found no measured energy of solution or charge level to check these against. Ten ions' bonds in silica, two silicate glasses and As₂Se₃ were a mean of 3.7% from those in X-ray absorption, and mostly too long, which missed our mark of 3%. The measured ions have compensating charges nearby, which these lack, and six are in a glass of another composition.", "known_errors": "Cells scatter by a median 0.14 eV, and in 10 trials another seed's first search moved the stablest energy by a mean of 0.15 eV (each about 6% of a typical one), and at worst by 0.65 eV. In cells four times as large, 9 energies at charge +1 moved by a mean of 0.02 eV (about 1%), 16 at +2 by 0.10 eV (2%), and 10 at higher charges by 0.25 eV (5%), and at worst by 0.53 eV. About a tenth of charged sites have a potential that is centred away from the guest, and can be further off. VASP's r²SCAN, at the same structures, differed from 21 energies of solution by a mean of 0.04 eV (1.5%). A search twice as hard found a site over 0.1 eV lower for 16 of 81 charges, and ended that much higher for 3. Real films have rarer and deeper sites, and other defects, than a few small cells do, and their density may differ.", "film_alone": {"atoms_in_a_cell": {"Al": 30, "Mg": 15, "O": 60}, "density_g_per_cm3": 3.11, "r²SCAN_permittivity_at_Γ_as_a_median_of_three_cells": {"static": 8.49, "optical": 2.79}, "gap_at_Γ_eV": {"r²SCAN": 4.29, "r²SCAN+rVV10": 4.22, "PBEsol": 3.54, "HSE06": 5.33, "DD-PBE0": 7.17}}, "definitions": "An energy of solution is that of moving one atom from its own crystal (fcc Ag, relaxed in each semilocal method on a dense mesh), or from the vacuum, to the lowest site found in a cell. Any electrons go to or from the middle of that method's gap. A real contact sets another Fermi level, and each eV higher adds the charge × 1 eV, so a negative energy needn't mean that the metal dissolves. A charge is the whole cell's, and needn't be the guest's oxidation state. Its images are corrected by Kumagai and Oba's scheme. Charges from −1 to +2 were tried. A learned potential relaxed over 100 starts in a cell, in its voids and its bonds, and at each charge r²SCAN relaxed the lowest few and some others. In cell 1 r²SCAN also started from low sites found there for Ti, W and Ru. In cell 2 r²SCAN also started from low sites found there for Ru, Zn and Ir. The guest replaces no atom, so a slow reaction with the film could end lower. A charge has values only if r²SCAN leaves no loose electron, hole or spin in the film in at least half of the cells, though the film's own bonds may take up or give a pair of electrons. A level under 0 or over the gap lies in a band. Two of the film's atoms count as bonded up to 0.33 Å over their covalent radii's sum, unless both are Si, Ge, B or P and they share two or more N, O or C neighbours. A bond is listed as broken or made only if their distance also changes by over 0.5 Å, and a metal's contacts with metals, Si or Ge aren't listed.", "stablest_charge_at_mid-gap": {"r²SCAN": "+1", "r²SCAN+rVV10": "+1", "PBEsol": "+1", "HSE06": "+1", "DD-PBE0": "+1"}, "its_mean_energy_of_solution_eV": {"from_its_crystal": {"r²SCAN": 1.46, "r²SCAN+rVV10": 1.32, "PBEsol": 1.45}, "from_the_free_atom": {"r²SCAN": -1.41, "r²SCAN+rVV10": -1.85, "PBEsol": -1.64, "HSE06": -1.13, "DD-PBE0": -1.38}}, "references'_moments_μB": {"the_free_atom": 1.0}, "mean_charge_levels_over_the_valence_edge_eV": {"r²SCAN": {"+2/+1": -0.32, "+1/−1": 3.42}, "r²SCAN+rVV10": {"+2/+1": -0.31, "+1/−1": 3.4}, "PBEsol": {"+2/+1": -0.31, "+1/−1": 2.88}, "HSE06": {"+2/+1": 0.21, "+1/−1": 4.3}, "DD-PBE0": {"+2/+1": 1.1, "+1/−1": 5.49}}, "methods_agree_on": {"the_stablest_charge": true, "the_sign_from_its_crystal": true, "the_sign_from_the_free_atom": true}, "by_charge": {"−1": {"mean_from_its_crystal_eV": {"r²SCAN": 4.01, "r²SCAN+rVV10": 3.9, "PBEsol": 3.68}, "mean_from_the_free_atom_eV": {"r²SCAN": 1.14, "r²SCAN+rVV10": 0.73, "PBEsol": 0.59, "HSE06": 2.13, "DD-PBE0": 2.44}, "r²SCAN_lowest_sites": {"cell 1": {"from_its_crystal_eV": 4.36, "charge_correction_in_that_eV": 0.21, "film's_bonds_changed": {"broken": {"Al–O": 1, "Mg–O": 2}, "made": {"Al–O": 2, "Mg–O": 4}}, "neighbours_Å": "O 2.44, Al 2.45, O 2.46, O 2.47, Al 2.49, Al 2.72, Mg 2.72, Mg 2.74", "guest's_Bader_charge_e": -0.72, "cell's_moment_μB": 0, "highest_filled_level": {"over_the_film's_valence_edge_eV": 2.6, "share_on_the_guest": 0.31}, "atoms_within_3.6_Å_of_the_guest_xyz": "O 1.29 -1.27 1.64; Al 0.50 2.20 -0.96; O -1.38 -1.41 1.47; O -0.79 1.46 1.83; Al 0.03 -0.10 -2.49; Al -2.01 0.23 1.82; Mg -1.21 -2.42 -0.31; Mg 2.38 0.40 1.31; O 2.02 1.97 0.02; O -1.12 -1.58 -2.11; O 0.80 1.56 -2.58; O 0.65 -3.00 -0.63; Al -0.08 -1.67 2.69; O -1.32 2.83 -0.89; Al 1.96 -2.55 0.52; O 3.04 -1.39 -0.29; O -3.26 0.86 0.78"}, "cell 2": {"from_its_crystal_eV": 3.66, "charge_correction_in_that_eV": 0.17, "film's_bonds_changed": {"broken": {"Al–O": 1, "Mg–O": 2}, "made": {"Mg–O": 2}}, "neighbours_Å": "Al 2.61, O 2.62, O 2.63, Mg 2.99, Al 3.05", "guest's_Bader_charge_e": -0.55, "cell's_moment_μB": 0, "highest_filled_level": {"over_the_film's_valence_edge_eV": 2.95, "share_on_the_guest": 0.38}, "atoms_within_3.6_Å_of_the_guest_xyz": "Al -1.89 0.77 -1.63; O 2.05 1.62 0.07; O 0.44 0.59 2.52; Mg -2.75 -1.13 0.30; O -0.94 -0.13 -2.87; O -2.91 0.90 -0.07; Al -0.88 -1.79 -2.31; O 1.87 0.12 -2.46; Al -0.92 -0.49 2.99; Mg 2.33 1.07 1.96; O 0.50 -2.71 -1.81; O -2.16 -1.53 2.13; O -2.28 -2.19 -1.30; Al 2.79 1.25 -1.54; O -1.87 1.78 2.43; O 1.13 -3.16 1.15; Al 1.40 3.26 0.11; O 2.94 -1.96 -0.49; Al -0.15 2.37 2.68"}}}, "0": {"mean_from_its_crystal_eV": {"r²SCAN": 2.8, "r²SCAN+rVV10": 2.66, "PBEsol": 2.61}, "mean_from_the_free_atom_eV": {"r²SCAN": -0.07, "r²SCAN+rVV10": -0.51, "PBEsol": -0.48, "HSE06": 0.58, "DD-PBE0": 0.63}, "r²SCAN_lowest_sites": {"cell 1": {"from_its_crystal_eV": 3.18, "film's_bonds_changed": {"made": {"Mg–O": 1}}, "neighbours_Å": "O 2.30, O 2.40, O 2.42, Al 2.51, Al 2.75, Mg 3.32", "guest's_Bader_charge_e": 0.01, "cell's_moment_μB": 1.0, "guest's_Hirshfeld_moment_μB": 0.29, "highest_filled_level": {"over_the_film's_valence_edge_eV": 3.05, "share_on_the_guest": 0.31}, "atoms_within_3.6_Å_of_the_guest_xyz": "O -0.95 -0.88 1.90; O -2.10 -0.81 -0.84; O 0.43 2.36 0.36; Al 2.41 -0.69 -0.21; Al -0.90 2.46 -0.84; Al -1.37 -0.33 -2.51; O 2.28 -0.65 1.67; O 1.56 -2.45 -0.13; O 2.01 -0.94 -2.02; Al -2.17 -1.82 1.00; O -1.57 1.43 -2.13; O 2.79 1.07 -0.61; Al -3.09 0.51 -0.23; O -2.40 2.04 0.27; Mg 0.83 -1.68 2.56; Al 0.98 -2.46 -2.00; Al 2.17 2.51 0.10; Mg 1.99 1.11 -2.42; O -0.72 -2.03 -2.66; Al -1.24 0.20 3.27"}, "cell 2": {"from_its_crystal_eV": 2.42, "film's_bonds_changed": "none", "neighbours_Å": "O 2.58, O 2.65, O 2.69, Mg 3.15, Al 3.22", "guest's_Bader_charge_e": 0.18, "cell's_moment_μB": 1.0, "guest's_Hirshfeld_moment_μB": 0.34, "highest_filled_level": {"over_the_film's_valence_edge_eV": 3.27, "share_on_the_guest": 0.35}, "atoms_within_3.6_Å_of_the_guest_xyz": "O 1.59 2.04 -0.01; O 0.00 1.05 2.43; O -1.10 0.43 -2.41; O 0.14 -2.25 -1.88; O -2.76 1.23 -0.09; Mg 1.91 1.43 1.86; O 1.56 0.57 -2.55; O 0.87 -2.79 1.04; O 2.71 -1.41 -0.61; Mg -3.06 -0.72 0.18; Al -1.18 -1.33 -2.60; Al -1.28 -0.07 2.95; Al 2.35 -1.88 1.14; Al -2.44 1.36 -1.80; Al 2.41 1.69 -1.57; O -2.43 -1.12 2.00; Mg 1.86 -1.42 -2.42; O -2.54 -1.71 -1.43; Al 0.49 -3.34 -0.57; O 3.19 -0.19 1.48"}}}, "+1": {"mean_from_its_crystal_eV": {"r²SCAN": 1.46, "r²SCAN+rVV10": 1.32, "PBEsol": 1.45}, "mean_from_the_free_atom_eV": {"r²SCAN": -1.41, "r²SCAN+rVV10": -1.85, "PBEsol": -1.64, "HSE06": -1.13, "DD-PBE0": -1.38}, "r²SCAN_lowest_sites": {"cell 1": {"from_its_crystal_eV": 1.83, "charge_correction_in_that_eV": 0.19, "film's_bonds_changed": "none", "neighbours_Å": "O 2.25, O 2.28, O 2.35, O 2.49, Al 2.53", "guest's_Bader_charge_e": 0.52, "cell's_moment_μB": 0, "highest_filled_level": {"over_the_film's_valence_edge_eV": -0.15, "share_on_the_guest": 0.39}, "atoms_within_3.6_Å_of_the_guest_xyz": "O -0.95 -0.97 1.80; O 0.42 2.22 0.27; O -2.01 -0.85 -0.89; O 1.47 -0.76 -1.86; Al 2.41 -0.74 -0.25; Al -0.94 2.43 -0.89; O 2.18 -0.63 1.57; O -1.49 1.32 -2.15; O 1.61 -2.54 -0.21; Al -2.18 -1.91 0.89; Al -1.45 -0.42 -2.63; O 2.82 1.01 -0.66; Al -3.08 0.44 -0.32; O -2.42 1.99 0.20; Mg 0.82 -1.76 2.49; Al 2.17 2.45 0.04; Al 0.87 -2.49 -2.04; Mg 2.01 1.13 -2.49; Al -1.25 0.11 3.17; O -0.81 -2.12 -2.78"}, "cell 2": {"from_its_crystal_eV": 1.09, "charge_correction_in_that_eV": 0.18, "film's_bonds_changed": "none", "neighbours_Å": "O 2.46, O 2.46, O 2.49, Mg 3.21", "guest's_Bader_charge_e": 0.64, "cell's_moment_μB": 0, "highest_filled_level": {"over_the_film's_valence_edge_eV": -0.4, "share_on_the_guest": 0.35}, "atoms_within_3.6_Å_of_the_guest_xyz": "O 1.59 1.88 0.10; O -0.03 0.84 2.31; O -1.04 0.30 -2.24; O 0.17 -2.24 -1.67; O -2.69 1.08 0.01; O 1.59 0.45 -2.42; O 0.83 -2.76 1.15; Mg 1.93 1.35 2.03; Al -1.16 -1.46 -2.50; O 2.71 -1.50 -0.47; Mg -3.08 -0.85 0.27; Al -2.43 1.23 -1.71; Al 2.44 1.57 -1.45; O -2.28 -1.29 2.02; Al -1.22 -0.25 3.06; Mg 1.90 -1.52 -2.29; Al 2.40 -2.03 1.27; O -2.53 -1.83 -1.33; Al 0.50 -3.42 -0.44; O 3.17 -0.31 1.61"}}}, "+2": {"mean_from_its_crystal_eV": {"r²SCAN": 3.93, "r²SCAN+rVV10": 3.73, "PBEsol": 3.53}, "mean_from_the_free_atom_eV": {"r²SCAN": 1.06, "r²SCAN+rVV10": 0.56, "PBEsol": 0.45, "HSE06": 1.32, "DD-PBE0": 1.11}, "r²SCAN_lowest_sites": {"cell 1": {"from_its_crystal_eV": 4.21, "charge_correction_in_that_eV": 0.8, "film's_bonds_changed": "none", "neighbours_Å": "O 2.10, O 2.17, O 2.24, O 2.36, Al 2.54, O 2.56", "guest's_Bader_charge_e": 0.85, "cell's_moment_μB": 1.0, "guest's_Hirshfeld_moment_μB": 0.38, "lowest_empty_level": {"over_the_film's_valence_edge_eV": -0.33, "share_on_the_guest": 0.39}, "atoms_within_3.6_Å_of_the_guest_xyz": "O -0.97 -0.76 1.70; O -1.88 -0.60 -0.90; O 1.24 -0.45 -1.81; O 0.44 2.31 0.19; Al 2.45 -0.55 -0.35; O 2.09 -0.39 1.44; O 1.68 -2.35 -0.37; Al -0.92 2.61 -0.96; Al -2.20 -1.77 0.80; O -1.48 1.49 -2.21; Mg 0.84 -1.59 2.47; Al -1.42 -0.24 -2.72; Al -3.06 0.65 -0.40; O 2.88 1.18 -0.78; O -2.39 2.17 0.14; Al 0.83 -2.31 -2.12; Al -1.26 0.31 3.12; Al 2.19 2.60 -0.05; Mg 2.00 1.36 -2.59; O -0.84 -1.95 -2.87; O -1.72 -3.15 -0.20"}, "cell 2": {"from_its_crystal_eV": 3.66, "charge_correction_in_that_eV": 0.8, "film's_bonds_changed": "none", "neighbours_Å": "O 2.16, O 2.22, O 2.25, O 2.34", "guest's_Bader_charge_e": 0.94, "cell's_moment_μB": 1.0, "guest's_Hirshfeld_moment_μB": 0.4, "lowest_empty_level": {"over_the_film's_valence_edge_eV": -0.53, "share_on_the_guest": 0.41}, "atoms_within_3.6_Å_of_the_guest_xyz": "O 0.30 0.24 2.13; O -0.61 -0.25 -2.12; O 1.87 1.24 0.02; O -2.29 0.47 -0.06; Al -2.10 0.66 -1.81; Mg 2.31 0.76 1.98; Mg -2.77 -1.49 0.22; O 1.98 -0.16 -2.51; Al -0.86 -0.86 3.01; Al 1.33 2.97 0.03; O -1.89 -1.88 1.93; O -0.03 3.13 1.14; Al 2.81 0.96 -1.54; Al -0.79 -2.04 -2.54; Al -0.24 2.10 2.61; O 0.53 -2.90 -1.78; O -1.94 1.54 2.39; Al -2.76 1.91 0.92; O -2.17 -2.39 -1.39"}}}}, "run_times": ["the guest's starting places, by geometry alone, 2 runs: 5 to 7 s each on 4 vCPUs (AMD EPYC 9755).", "relaxations with a learned potential, and not DFT, 16 runs (106 atoms): 5 to 21 s each on one shared H100.", "relaxations at each charge, in r²SCAN at the searches' cutoff, in our DFT code, 2 runs (106 atoms): 70 to 74 s each on one H100.", "relaxations at each charge, in r²SCAN at the searches' cutoff, in our DFT code, 8 runs (106 atoms): 86 to 286 s each on 4 vCPUs (AMD EPYC 9755).", "single points in r²SCAN, then r²SCAN+rVV10, then PBEsol, with the search for lower states, in our DFT code, 10 runs (105 to 106 atoms): 49 to 175 s each on 8 vCPUs (AMD EPYC, AMD EPYC 9755).", "single points in HSE06, then DD-PBE0, with the search for lower states, in our DFT code, 2 runs (105 atoms): 14 to 19 s each on one H200.", "relaxations of the film with the guest taken out, in r²SCAN at the searches' cutoff, in our DFT code, 2 runs (105 atoms): 155 to 173 s each on 4 vCPUs (AMD EPYC 9755).", "single points in r²SCAN, with the search for lower states, in our DFT code, 2 runs (105 atoms): 36 to 46 s each on 8 vCPUs (AMD EPYC 9755).", "single points in HSE06, then DD-PBE0, with the search for lower states, in our DFT code, 8 runs (106 atoms): 14 to 42 s each on one H100.", "the free atom in r²SCAN, in our DFT code (1 atoms): 19 s on 8 vCPUs (AMD EPYC).", "the free atom in r²SCAN+rVV10, in our DFT code (1 atoms): 20 s on 8 vCPUs (AMD EPYC).", "the free atom in PBEsol, in our DFT code (1 atoms): 10 s on 8 vCPUs (AMD EPYC).", "the free atom in HSE06, in our DFT code (1 atoms): 25 s on 8 vCPUs (AMD EPYC).", "the free atom in DD-PBE0, in our DFT code (1 atoms): 65 s on 8 vCPUs (Intel Xeon).", "the guest's own crystal, relaxed in r²SCAN, in our DFT code (1 atoms): 9 s on 8 vCPUs (AMD EPYC).", "the guest's own crystal, relaxed in r²SCAN+rVV10, in our DFT code (1 atoms): 10 s on 8 vCPUs (AMD EPYC).", "the guest's own crystal, relaxed in PBEsol, in our DFT code (1 atoms): 7 s on 8 vCPUs (AMD EPYC)."]}